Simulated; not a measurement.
{"formula": "NiSi", "space_group": "Pmmn", "property": "surface energy and work function", "of": {"face": "(1 1 0)", "termination": "NiSi, with NiSi at 2.20 Å beneath it as cut"}, "method": {"name": "r²SCAN on a slab", "program": "dft", "known_error": "In our r²SCAN tests, work functions were 0.2 eV too low on average and up to 0.7 (37 faces of 16 crystals), and five elements' mean surface energies within 21% of measurement; compounds' are untested."}, "notes": ["The slab has no spin, so any moment that Ni would take up at the face is left out.", "The surface stress is rough: in our test on one face of a metal, it went from 0.8 to 1.9 N/m with the mesh and the thickness.", "The cut breaks 19.4 Ni–Si (2.37 Å), 9.7 Ni–Ni (2.65 Å) and 9.7 Si–Si (2.65 Å) bonds per nm², for the two new faces together.", "The slab is bare and stoichiometric. A learned potential (PET-OMat) chose its cut and starting positions, from which r²SCAN relaxed it. A reconstruction may have been missed, and no other thickness was tried.", "The remaining notes are on the crystal's structure and ground state.", "The measured crystal that matches it was made under high pressure, and may be only metastable at normal pressure.", "A real form can lie above another if it is made at high pressure or temperature. DFT can also misrank two forms, as r²SCAN puts rutile above anatase, and hcp Co above bcc."], "structure": {"origin_choice": 2, "cell": {"a": 2.963, "b": 3.272, "c": 4.669}, "sites": [["Ni", "2a", 0.25, 0.25, 0.1569], ["Si", "2a", 0.25, 0.25, 0.6566]], "relaxed_in": "r²SCAN", "starting_structure": "a measured one from the Crystallography Open Database", "slab": {"atoms": 28, "thickness_A": 15.4, "surface_cell": {"a": 4.41, "b": 4.67, "gamma": 90.0}}}, "values": {"surface_energy_J_per_m2": 0.97, "work_function_eV": 4.77, "tensile_surface_stress_averaged_over_directions_N_per_m": 4.1, "outer_atoms_move_out_from_slab_middle_A": {"Ni": -0.06, "Si": 0.06}}, "measured": ["Measured on NiSi (Pnma): work function 4.84 eV (approximate value).", "Measured on NiSi (Pnma): work function 4.7 eV.", "Measured on NiSi (Pnma): work function 4.82 eV."], "ground_state": {"method": "r²SCAN", "program": "dft", "energy_above_hull_meV_per_atom": 61, "magnetic_order": "none"}, "notes_on_the_results": {"notes": ["The remaining notes are on the crystal's structure and ground state.", "The crystal lies 61 meV per atom above another structure of this formula, a measured one (COD 2300558) in space group Pnma."]}, "run_times": {"this_property": ["The learned potential PET-OMat, first guess at the structure, which DFT may not use (4 atoms): 8 s on 4 vCPUs (AMD EPYC).", "The learned potential PET-OMat, screening and relaxations of candidate slabs, 3 runs (at most 112 atoms): from 31 s (1 face) to 1.7 min (12 faces) on 16 vCPUs, summing to 2.8 min.", "r²SCAN relaxation in a fixed cell, 4 runs (cell with vacuum): from 10 s (12 atoms, 156 k-points, 4 steps) to 2.0 min (40 atoms, 56 k-points, 8 steps) on 16 vCPUs, summing to 3.1 min.", "r²SCAN single point, 4 runs: from 11 s (8 atoms, 2,400 k-points) to 1.7 min (40 atoms, 120 k-points, cell with vacuum) on 16 vCPUs, summing to 3.3 min.", "r²SCAN single point, 4 runs: from 16 s (4 atoms, 4,522 k-points) to 31 s (4 atoms, 4,680 k-points) on 4 vCPUs (AMD EPYC), summing to 91 s.", "Together these used 2.6 vCPU-hours.", "These runs were for 4 cuts of its faces together."]}}